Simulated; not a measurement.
{"formula": "La5Sn3Br", "space_group": "P6_3/mcm", "property": "Raman spectrum", "method": {"name": "harmonic modes at Γ, from force constants by displacements in r²SCAN", "program": "The DFT code, with our own scripts for the modes and their symmetries", "known_error": "In our tests on 8 metals, half of 23 measured Raman lines were met within 2.1%, but three were 13 to 15% off."}, "notes": ["The lines' areas aren't calculated.", "Scattering by magnons is left out.", "The k-points can move a metal's low modes far: in our tests a denser mesh raised one by half in one metal, and made a large imaginary one real in another.", "The values leave out spin–orbit coupling.", "The remaining notes are on the crystal's structure and ground state.", "r²SCAN can give a metal moments that are too large, or that the real one lacks, and can choose the wrong order."], "caution": "Some of these results are doubtful; see the notes after them.", "structure": {"cell": {"a": 9.71, "c": 7.042}, "sites": [["La", "4d", "1/3", "2/3", 0], ["La", "6g", 0.2698, 0, 0.25], ["Sn", "6g", 0.6138, 0, 0.25], ["Br", "2b", 0, 0, 0]], "relaxed_in": "r²SCAN", "starting_structure": "a measured one from the Crystallography Open Database"}, "values": {"lines_allowed_by_symmetry": 10, "strongest_line_cm-1": null, "strongest_line_percent_of_area": null, "strongest_line_efficiency_1e-9_per_cm_per_sr": null, "total_efficiency_1e-9_per_cm_per_sr": null, "lines": [{"frequency_cm-1": 44, "symmetry": "E1g", "kinetic_energy_and_motion": "La 64%, Sn 36%"}, {"frequency_cm-1": 64, "symmetry": "E2g", "kinetic_energy_and_motion": "La 86%"}, {"frequency_cm-1": 67, "symmetry": "E1g", "kinetic_energy_and_motion": "La 89%"}, {"frequency_cm-1": 76, "symmetry": "E2g", "kinetic_energy_and_motion": "La 68%, Sn 32%"}, {"frequency_cm-1": 97, "symmetry": "E1g", "kinetic_energy_and_motion": "Sn 53%, La 47%"}, {"frequency_cm-1": 102, "symmetry": "A1g", "kinetic_energy_and_motion": "Sn 64%, La 36%"}, {"frequency_cm-1": 105, "symmetry": "E2g", "kinetic_energy_and_motion": "Sn 66%, La 34%"}, {"frequency_cm-1": 114, "symmetry": "E2g", "kinetic_energy_and_motion": "La 72%, Sn 28%"}, {"frequency_cm-1": 129, "symmetry": "A1g", "kinetic_energy_and_motion": "La 64%, Sn 36%"}, {"frequency_cm-1": 130, "symmetry": "E2g", "kinetic_energy_and_motion": "Sn 60%, La 40%"}], "optical_modes_by_where_symmetry_allows_them": {"Raman": "2A1g + 3E1g + 5E2g", "infrared": "3A2u + 5E1u", "neither Raman nor infrared": "3A2g + B1g + 4B1u + 2B2g + 2B2u + 4E2u"}}, "ground_state": {"method": "r²SCAN", "program": "dft", "energy_above_hull_meV_per_atom": 0, "magnetic_order": "ferromagnetic"}, "notes_on_the_results": {"notes": ["In r²SCAN the crystal has no gap, so any laser would be in resonance.", "A separate calculation of its harmonic spectrum, by frozen waves, found no imaginary mode at its own wavevectors."]}, "run_times": {"this_property": ["r²SCAN finite-difference Γ-point phonons with their ground state (18 atoms, 175 k-points, spin-polarised): 23 min on 16 vCPUs (Intel Xeon)."]}}